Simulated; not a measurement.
{"formula": "VPd2Pt5", "space_group": "Pbam", "property": "magnetic ground state among collinear orders", "method": {"name": "r²SCAN", "program": "dft", "known_error": "On metals of V to Ni other than oxides and halides in our tests, it told rightly whether a magnet has a net moment or is an antiferromagnet in 82 of 96, made strong magnets' net moments 14% too large on average, and gave moments to 13 of 22 that have no magnetic order. Its competing phases and elements may have used any of our builds. Put on one zero, their energies agreed within 0.13 meV per atom in nine of ten, but about one magnetic run in fifty ended in another state."}, "notes": ["The moments are spins alone, and a site's is that within a sphere whose radius is about 0.4 of its atom's shortest bond.", "A label such as Pt1 counts that element's sites, in the structure's order.", "The values with spin–orbit coupling rest on a further run, with no atom moved and the spins started along c. All the others leave it out.", "The polarisation is averaged over about 0.1 eV.", "Moments that are too large can reverse the polarisation's sign, as they do in iron.", "In our tests r²SCAN made most magnetic metals' net moments too large, a few by over half. A weak moment can be several times too large, and even a large one may not be real."], "caution": "Some of these results are doubtful; see the notes after them.", "values": {"magnetic_order": "ferromagnetic", "kind_of_order_is_decided_in_this_method": true, "net_moment_μB_per_formula_unit": 0.72, "magnetisation_T": 0.071, "site_moments_μB": {"V": 1.17, "Pd": -0.08, "Pt1": -0.09, "Pt2": -0.08, "Pt3": -0.09}, "spin_polarisation_at_fermi_level_percent": 27, "with_spin_orbit": {"sizes_of_spin_moments_μB": {"V": 1.19}, "net_spin_moment_μB_per_formula_unit": 0.88}, "without_it_on_the_same_k_points": {"sizes_of_spin_moments_μB": {"V": 1.19}, "net_spin_moment_μB_per_formula_unit": 0.78}, "list_of_orders": [{"order": "parallel spins", "energy_meV_per_magnetic_atom": 0}, {"order": "spins opposed in none of the V–V pairs at 3.90 Å, none at 5.52 Å and half at 6.19 Å", "energy_meV_per_magnetic_atom": 8.4}, {"order": "spins opposed in all of the V–V pairs at 3.90 Å, none at 5.52 Å and none at 6.19 Å", "energy_meV_per_magnetic_atom": 9.4}, {"order": "spins opposed in all of the V–V pairs at 3.90 Å, none at 5.52 Å and half at 6.19 Å", "energy_meV_per_magnetic_atom": 9.7}]}, "structure": {"cell": {"a": 5.518, "b": 11.072, "c": 3.902}, "sites": [["V", "2a", 0, 0, 0], ["Pd", "4h", 0.2467, 0.1232, 0.5], ["Pt", "2c", 0, 0.5, 0], ["Pt", "4g", 0.0038, 0.7577, 0], ["Pt", "4h", 0.2465, 0.8803, 0.5]], "relaxed_in": "r²SCAN", "starting_structure": "a calculated one from the Alexandria database"}, "ground_state": {"method": "r²SCAN", "program": "dft", "energy_above_hull_meV_per_atom": 33}, "notes_on_the_results": {"notes": ["By their coarse meshes of k-points, the list's energies can be several meV off.", "This is the lowest state found from nine collinear starts. The list's distances and energies, per V, are from rougher runs with fewer k-points, on the structure relaxed from parallel spins. With the full k-points, and relaxed only where that promised a gain, the best other state (spins opposed in all of the pairs at 3.90 Å, none at 5.52 Å and none at 6.19 Å) lies 10.3 meV per V higher. The list leaves out further states, from +12.6 up."]}}